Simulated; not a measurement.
{"formula": "SbO2", "space_group": "Pnna", "property": "refractive index and optical absorption", "method": {"name": "r²SCAN by independent particles, moved to HSE06's gap, without excitons, local fields, phonons or spin–orbit coupling", "program": "dft", "known_error": "In our tests on 54 crystals with direct gaps over 1.2 eV, it missed the refractive index measured below the gap by 3% on average, while Abbe numbers were about a quarter too high, and absorption near the edge was often only half the measured."}, "notes": ["If p, d or f levels of Sb form a band edge, spin–orbit coupling mixes them, which can brighten a weak or forbidden transition, though not one that parity forbids, and can shrink the spread between polarisations.", "The onsets share the error of HSE06's gap. In our tests on 31 oxides and halides of Zn, Cd, Ga, In, Ge, Sn or Sb, HSE06's gap was nearly always narrower than the measured one, by 0.55 eV on average.", "Coordinates of k are in the reciprocal axes of the conventional cell.", "The remaining notes are on the crystal's structure and ground state.", "The gap in r²SCAN is typically 20 to 30% too narrow, by our tests."], "caution": "The crystal's structure or ground state is in some doubt; see the notes after the results.", "values": {"refractive_index_at_long_wavelengths": 2.13, "electronic_permittivity": 4.54, "refractive_index_at_589_nm": 2.2, "refractive_index_at_589_nm_by_polarisation": {"along a": 2.24, "along b": 2.24, "along c": 2.12}, "birefringence_at_long_wavelengths": 0.102, "birefringence_at_589_nm": 0.115, "abbe_number": 21, "onset_of_direct_absorption_at_1_per_μm_eV": 3.45, "onset_above_band_gap_eV": 0.15, "onset_of_direct_absorption_at_10_per_μm_eV": 4.26, "direct_absorption_at_589_nm_per_μm": 0, "efficiency_of_an_ideal_solar_cell_0.5_μm_thick_by_direct_absorption_percent": 1.6}, "measured": ["Measured on Sb2O4 (cervantite, Pna21): refractive index 2 (at 589 nm).", "Measured on Sb2O4 (phase not stated): refractive index 2 (at 589 nm, 298 K).", "Measured on Sb2O4 (cervantite, Pna21): refractive index 2 (at 589 nm, single value listed)."], "structure": {"cell": {"a": 5.505, "b": 11.863, "c": 4.84}, "sites": [["Sb", "4c", 0.25, 0, 0.2117], ["Sb", "4d", 0.6162, 0.25, 0.25], ["O", "8e", 0.0803, 0.0952, 0.9197], ["O", "8e", 0.139, 0.6906, 0.0029]], "relaxed_in": "r²SCAN", "starting_structure": "a calculated one from the Materials Project"}, "ground_state": {"method": "r²SCAN", "program": "dft", "energy_above_hull_meV_per_atom": 5, "magnetic_order": "none"}, "notes_on_the_results": {"notes": ["Every transition is moved up by 0.66 eV, which makes the least direct gap 3.30 eV, as in HSE06. That is also its band gap.", "The transition across r²SCAN's least direct gap, at a point near k = (0, 0.33, 0), is weak: its Kane energy 2|p|²/m is 0.11 eV, as a mean over polarisations (0.00 along a, 0.00 along b and 0.34 along c). That is summed over the 2 transitions within about 0.03 eV of the lowest. The first transition at that point whose mean Kane energy is 1 eV or more lies 0.90 eV higher.", "Some polarisation reaches 1 per μm at 3.34 eV, and at 3.68 eV all of them do, a spread of 0.34 eV. By axis, it is first reached at 3.45 eV along a, 3.68 eV along b and 3.34 eV along c.", "Up to 10 eV, the mean ε₂, smoothed, has peaks of 3.9 at 5.0 eV, 5.5 at 7.5 eV and 5.9 at 8.4 eV.", "The remaining notes are on the crystal's structure and ground state.", "The crystal lies 5 meV per atom above another structure of this formula, a measured one (COD 9005378) in space group C2/c."]}, "run_times": {"this_property": ["HSE06 single point with band energies (24 atoms, 32 k-points, bands at 1 k-point): 41 s on 16 vCPUs (AMD EPYC).", "r²SCAN single point with independent-particle optics, 2 runs (24 atoms, 60 k-points): 29 s (1 k-point for the optics, 38 empty bands) and 9.6 min (70 empty bands) on 4 vCPUs (AMD EPYC).", "Together these used 51 vCPU-minutes."]}}